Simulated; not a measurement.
{"formula": "Hf3TiRu4", "space_group": "Pmmm", "property": "relaxed structure and formation energy", "method": {"name": "r²SCAN", "program": "dft", "known_error": "On alloys and other crystals with few anions or none in our tests, it missed measured formation enthalpies by 0.05 eV per atom and volumes by 1.5% on average. Its competing phases and elements may have used any of our builds. Put on one zero, their energies agreed within 0.13 meV per atom in nine of ten, but about one magnetic run in fifty ended in another state."}, "notes": ["A learned potential took the relaxation's first steps, and DFT finished it. No distortion of lower symmetry was looked for, except any that an order of spins or orbitals brings, so the crystal may be unstable against one.", "The values with spin–orbit coupling rest on a further run, with no atom moved. All the others leave it out.", "The hull is built from a list of measured and predicted phases of these elements, in the same method. Most of those were relaxed by a learned potential and then loosely by DFT, which in a few left the potential's cell as it was.", "In our tests the cohesive energies of 22 transition metals missed by 0.4 eV per atom on average, and a compound carries its elements' errors in proportion.", "The states at the Fermi level are averaged over about 0.1 eV.", "A label such as Hf1 counts that element's sites, in the structure's order.", "The formation energy is relative to hcp Hf, ω-Ti (lower in r²SCAN than its usual form) and hcp Ru.", "Our list of phases has no other structure of this formula, so none was compared."], "structure": {"cell": {"a": 3.198, "b": 4.517, "c": 9.014}, "sites": [["Hf", "1a", 0, 0, 0], ["Hf", "2r", 0, 0.5, 0.255], ["Ti", "1c", 0, 0, 0.5], ["Ru", "1f", 0.5, 0.5, 0], ["Ru", "1h", 0.5, 0.5, 0.5], ["Ru", "2s", 0.5, 0, 0.2573]], "relaxed_in": "r²SCAN", "before_relaxation": {"source": "a calculated one from the Alexandria database", "space_group": "Pmmm", "cell": {"a": 3.201, "b": 4.542, "c": 9.066}, "sites": [["Hf", "1a", 0, 0, 0], ["Hf", "2r", 0, 0.5, 0.2552], ["Ti", "1c", 0, 0, 0.5], ["Ru", "1f", 0.5, 0.5, 0], ["Ru", "1h", 0.5, 0.5, 0.5], ["Ru", "2s", 0.5, 0, 0.2572]]}}, "values": {"formation_energy_eV_per_atom": -0.832, "energy_above_hull_meV_per_atom": 25, "cohesive_energy_eV_per_atom": 6.95, "band_gap_eV": 0.0, "states_at_fermi_level_per_eV_per_atom": 0.2, "unenhanced_sommerfeld_coefficient_mJ_per_K2_per_mol_of_atoms": 0.47, "density_g_per_cm3": 12.6, "volume_Å3_per_atom": 16.28, "magnetic_order": "none", "formation_energy_with_spin_orbit_eV_per_atom": -0.84, "band_gap_with_spin_orbit_eV": 0.0, "states_at_fermi_level_with_spin_orbit_per_eV_per_atom": 0.2, "dimensions_of_bonding": 3, "is_polar": false, "nearest_neighbours_Å": {"Ti–Ru": 2.71, "Hf–Ru": 2.73}, "neighbours": {"Hf1": "8 Ru (4 at 2.77 and 4 at 2.82 Å) and 6 Hf (2 at 3.20 and 4 at 3.22 Å)", "Hf2": "8 Ru (2 at 2.73, 4 at 2.77 and 2 at 2.80 Å), 2 Ti at 3.16 Å and 4 Hf (2 at 3.20 and 2 at 3.22 Å)", "Ti": "8 Ru (4 at 2.71 and 4 at 2.77 Å), 4 Hf at 3.16 Å and 2 Ti at 3.20 Å", "Ru1": "8 Hf (4 at 2.77 and 4 at 2.80 Å) and 6 Ru (2 at 3.20 and 4 at 3.24 Å)", "Ru2": "4 Hf at 2.73 Å, 4 Ti at 2.77 Å and 6 Ru (4 at 3.14 and 2 at 3.20 Å)", "Ru3": "2 Ti at 2.71 Å, 6 Hf (4 at 2.77 and 2 at 2.82 Å) and 6 Ru (2 at 3.14, 2 at 3.20 and 2 at 3.24 Å)"}, "lowest_mixture_of_other_formulas": [{"formula": "HfRu", "space_group": "Pm-3m", "share_of_atoms": 0.75, "formation_energy_eV_per_atom": -0.864, "structure_is_from": "the Materials Project"}, {"formula": "TiRu", "space_group": "Pm-3m", "share_of_atoms": 0.25, "formation_energy_eV_per_atom": -0.839, "structure_is_from": "the Materials Project"}], "energy_above_that_mixture_meV_per_atom": 25}, "notes_on_the_results": {"notes": ["No lower state came from starting with parallel or opposed spins.", "Its electrons could fill whole bands, but these overlap the next by at least 1.73 eV."]}, "run_times": {"relaxation_and_ground_state": ["The learned potential PET-MAD, first guess at the structure, which DFT may not use (8 atoms): 12 s on 4 vCPUs (AMD EPYC).", "r²SCAN single point, 10 runs (8 atoms): from 9 s (270 k-points, light settings) to 21 s (640 k-points) on 4 vCPUs (AMD EPYC), summing to 2.2 min.", "r²SCAN single point, 5 runs (16 atoms, spin-polarised, light settings): from 13 s (144 k-points) to 23 s (120 k-points) on 16 vCPUs, summing to 82 s.", "r²SCAN relaxation, 2 runs (8 atoms): 11 s (288 k-points, 5 steps) and 14 s (640 k-points, 4 steps) on 16 vCPUs (AMD EPYC).", "r²SCAN single point with band energies (8 atoms, 324 k-points, bands at 296 k-points): 11 s on 16 vCPUs (AMD EPYC).", "r²SCAN single point with density of states (8 atoms, 180 k-points, 1,440-point k-mesh for the density of states): 11 s on 16 vCPUs (AMD EPYC).", "r²SCAN+SOC single point with density of states (8 atoms, 180 k-points, 1,440-point k-mesh for the density of states): 36 s on 16 vCPUs (AMD EPYC).", "Together these used 54 vCPU-minutes."]}}